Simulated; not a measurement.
{"formula": "KAc(SeO3)2", "space_group": "R-3", "property": "band gap", "method": {"name": "HSE06, without phonons or spin–orbit coupling, but for the values that name the coupling", "program": "dft", "known_error": "In our tests on crystals other than halides to which it gave 4 to 6 eV, HSE06 missed 14 measured band gaps by 0.4 eV on average, nearly always too narrow, and 28 edges of absorption by as much, either way."}, "notes": ["HSE06's band edges were sought on its k-mesh, at points where the ground state's bands lie at or near their edges, and where its own levels pointed to a narrower gap. So a place that symmetry doesn't fix is usually taken from those bands, and is only rough.", "The change that spin–orbit coupling makes to the gap is from HSE06 made self-consistent with it.", "Coordinates of k are in the reciprocal axes of the conventional cell."], "structure": {"cell": {"a": 5.737, "c": 19.369}, "sites": [["K", "3a", 0, 0, 0], ["Ac", "3b", 0, 0, 0.5], ["Se", "6c", 0, 0, 0.28], ["O", "18f", 0.0213, 0.2791, 0.2433]], "relaxed_in": "r²SCAN", "starting_structure": "a calculated one from the Alexandria database"}, "values": {"band_gap_eV": 5.7, "gap_type": "indirect", "valence_top_at": "zone-boundary point k = (0, 0, 1.5)", "conduction_bottom_at": "near k = (0.32, 0.27, 0.7)", "least_direct_gap_eV": 6.02, "least_direct_gap_at": "zone-boundary point k = (0, 0, 1.5)", "band_gap_with_spin_orbit_eV": 5.69, "least_direct_gap_with_spin_orbit_eV": 6.02}, "ground_state": {"method": "r²SCAN", "program": "dft", "energy_above_hull_meV_per_atom": 61, "band_gap_eV": 4.75, "band_gap_with_spin_orbit_eV": 4.74, "magnetic_order": "none"}, "run_times": {"this_property": ["HSE06 single point with band energies, 2 runs (10 atoms, bands at 2 k-points): 28 s (25 k-points) and 39 s (32 k-points) on 16 vCPUs (Intel Xeon).", "HSE06+SOC single point with band energies (10 atoms, 25 k-points, bands at 2 k-points): 3.0 min on 32 vCPUs (Intel Xeon).", "Together these used 1.9 vCPU-hours."]}}